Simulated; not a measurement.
{"formula": "C4HF3N2O", "space_group": "P2_1/c", "property": "electric field gradients and quadrupole couplings", "method": {"name": "r²SCAN+rVV10", "program": "dft", "known_error": "In our tests on 74 crystals, 83 quadrupole couplings of various elements lay typically 10% from the measured ones, and within 25% four times in five, though small ones can be far off."}, "notes": ["The gradients are for atoms at rest. Vzz is the tensor's principal value of largest size. A coupling is the size of eQVzz/h, for the isotope's tabulated quadrupole moment Q (Stone, IAEA, INDC(NDS)-0833, 2021). A site's number counts its element's sites in the structure's order.", "Our tests had no ²H, and no ¹⁴N in a molecule. Where water or a CH₃, NH₃ or NH₄ group turns, a measured coupling is an average, and can be far smaller.", "The remaining notes are on the crystal's structure and ground state.", "In a crystal of molecules, the gap in r²SCAN+rVV10 was typically 35 to 45% narrower than by G₀W₀ in our tests."], "caution": "Some of these results are doubtful; see the notes after them.", "structure": {"cell": {"a": 10.381, "b": 4.783, "c": 9.694, "beta": 99.47}, "sites": [["C", "4e", 0.1572, 0.0526, 0.4476], ["C", "4e", 0.2003, 0.2197, 0.5582], ["C", "4e", 0.2387, 0.6712, 0.9219], ["C", "4e", 0.326, 0.1733, 0.6434], ["H", "4e", 0.4793, 0.6101, 0.163], ["O", "4e", 0.3693, 0.1779, 0.2449], ["N", "4e", 0.3498, 0.726, 0.9962], ["N", "4e", 0.3909, 0.5538, 0.1033], ["F", "4e", 0.0424, 0.0898, 0.3672], ["F", "4e", 0.1279, 0.0726, 0.093], ["F", "4e", 0.1946, 0.6576, 0.3169]], "relaxed_in": "r²SCAN+rVV10", "starting_structure": "a measured one from the Crystallography Open Database"}, "values": {"sites": {"C1": {"Vzz_1e21_V_per_m2": 3.77, "asymmetry": 0.84}, "C2": {"Vzz_1e21_V_per_m2": 3.85, "asymmetry": 0.78}, "C3": {"Vzz_1e21_V_per_m2": 3.15, "asymmetry": 0.58}, "C4": {"Vzz_1e21_V_per_m2": 2.19, "asymmetry": 0.74}, "H": {"Vzz_1e21_V_per_m2": 2.45, "asymmetry": 0.21, "isotope": "2H", "quadrupole_coupling_size_MHz": 0.17, "highest_NQR_line_MHz": 0.136}, "O": {"Vzz_1e21_V_per_m2": -12.4, "asymmetry": 0.81, "isotope": "17O", "quadrupole_coupling_size_MHz": 7.7, "highest_NQR_line_MHz": 2.1}, "N1": {"Vzz_1e21_V_per_m2": -9.66, "asymmetry": 0.53, "Vzz_axis": "at 44° to its shortest bond (to C)", "isotope": "14N", "quadrupole_coupling_size_MHz": 4.77, "highest_NQR_line_MHz": 4.21}, "N2": {"Vzz_1e21_V_per_m2": 7.11, "asymmetry": 0.78, "Vzz_axis": "towards a neighbouring N", "isotope": "14N", "quadrupole_coupling_size_MHz": 3.52, "highest_NQR_line_MHz": 3.32}, "F1": {"Vzz_1e21_V_per_m2": 28.5, "asymmetry": 0.2}, "F2": {"Vzz_1e21_V_per_m2": 28.2, "asymmetry": 0.2}, "F3": {"Vzz_1e21_V_per_m2": 27.9, "asymmetry": 0.17}}}, "ground_state": {"method": "r²SCAN+rVV10", "program": "dft", "energy_above_hull_meV_per_atom": 325, "magnetic_order": "none"}, "notes_on_the_results": {"notes": ["By Löwdin's projections, N1's p orbital along the axis of Vzz holds 1.56 electrons, and the two across it 1.10 each on average; N2's p orbital along the axis of Vzz holds 1.06 electrons, and the two across it 1.41 each on average. These counts move charge from anions to cations, so they compare only between sites with like neighbours, and to about 0.03 electron. In our tests such counts followed large changes of a gradient, but not always those of about 10%.", "Where the asymmetry is near 1, Vzz's sign and axis say little.", "The remaining notes are on the crystal's structure and ground state.", "Its volume ends 5% smaller than in the measured structure from which it began. The calculation leaves out thermal and zero-point expansion."]}, "run_times": {"this_property": ["r²SCAN+rVV10 single point with electric field gradients (44 atoms, 80 k-points): 17 s on 16 vCPUs (Intel Xeon).", "r²SCAN+rVV10 single point (44 atoms, 80 k-points): 35 s on 16 vCPUs (Intel Xeon).", "Together these used 14 vCPU-minutes."]}}